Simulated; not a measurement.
{"material": "GaSb/ZnTe on GaSb(110)", "family": "junctions between semiconductors of different families", "design": {"substrate": "GaSb", "face": "110", "first": "GaSb", "second": "ZnTe"}, "junction": "GaSb/ZnTe on GaSb(110)", "substrate": "GaSb", "face": "110", "method": "VASP. Each layer is strained to the substrate's lattice and relaxed in r²SCAN+rVV10. Its band edges are HSE06's, plus the shift that spin–orbit coupling gives the valence edge in r²SCAN. A superlattice of the two, relaxed in r²SCAN, lines them up. An alloy's conduction edge is the centre of its lowest unfolded valley.", "check_against_measurements": {"summary": "Against 14 measured junctions between families, the barrier for holes missed by 0.38 eV on average and by up to 0.75. Ten have germanium or its tin alloy as one side, six of them from one laboratory, and all ten steps came out too large in size. Only two join a III–V to a II–VI, and both came out about 0.2 eV too small. The other two, with silicon and copper chloride, came out 0.6 eV too small, and silicon-rich layers were left out of these rules after that was seen. Ten were measured on (001), where the offset depends on the interface's make-up, and all were calculated on (110). Barriers for electrons missed by 0.34 on average, their changes were no better than predicting none, and the gaps weren't scored.", "properties": {"barrier for holes": {"bar": "missed, with values 0.38 eV off on average against a bar of 0.34, though its error in a change is 0.17 where predicting no change has 0.49", "least_change_taken_as_resolved": "0.65 eV"}}, "failed": {"barrier for electrons": "an error in a change of 0.34 eV, against a bar of 0.17 and 0.33 for predicting no change"}}, "limits": "The atoms are at rest and the interfaces abrupt. Each layer is taken as coherent and uniform, whether or not it could be grown so. This method's gaps are mostly too small, by up to about 0.3 eV in cubic III–V compounds, 0.5 in cubic II–VI ones and 0.9 in ZnO, so it can close a narrow gap that is really open. Real interfaces between families mix and dope each other, which is left out.", "definition": "A barrier is the step in energy that a carrier meets in passing from the first layer into the second, as the mean of the superlattice's two interfaces. For electrons it is the second layer's conduction edge less the first's, and for holes the first layer's valence edge less the second's.", "barriers_eV": {"HSE06": {"electrons": 0.578, "holes": 0.826}, "HSE06 with spin–orbit coupling": {"electrons": 0.578, "holes": 0.782}}, "alignment_as_calculated": "of type I, with both carriers in the first layer, though its smaller barrier is near enough to zero for the method's error to change the type", "first_layer": {"material": "GaSb", "cell": "four atoms", "unstrained_a_by_Vegards_law_A": 6.109, "mean_strain_in_plane_percent": 0.0, "strain_along_growth_axis_percent": 0.0, "mean_tensile_stress_in_plane_GPa": -0.1, "mean_bond_lengths_A": {"Ga–Sb": 2.645}, "band_gap_eV": {"HSE06": 0.815, "HSE06 with spin–orbit coupling": 0.593}, "HSE06_valleys_above_conduction_edge_eV": {"Γ": [-0.0], "L": [0.19, 0.19, 0.19, 0.19], "Δ": [0.55, 0.55, 0.55], "X": [0.6, 0.6, 0.6]}, "r2SCAN_splitting_of_top_two_valence_bands_eV": 0.0, "structure_before_relaxing": {"cell_A": [[4.32, 0.0, 0.0], [0.0, 6.109, 0.0], [0.0, 0.0, 4.32]], "symbols": ["Ga", "Sb", "Ga", "Sb"], "positions_A": [[0.0, 0.0, 1.08], [0.0, 1.527, 3.24], [2.16, 3.054, 3.24], [2.16, 4.582, 1.08]]}, "structure_after_relaxing": {"cell_A": [[4.32, 0.0, 0.0], [0.0, 6.109, 0.0], [0.0, 0.0, 4.32]], "symbols": ["Ga", "Sb", "Ga", "Sb"], "positions_A": [[0.0, 0.0, 1.08], [0.0, 1.527, 3.24], [2.16, 3.054, 3.24], [2.16, 4.582, 1.08]]}}, "second_layer": {"material": "ZnTe", "cell": "four atoms", "unstrained_a_by_Vegards_law_A": 6.087, "mean_strain_in_plane_percent": 0.36, "strain_along_growth_axis_percent": -0.27, "mean_tensile_stress_in_plane_GPa": 0.4, "mean_bond_lengths_A": {"Zn–Te": 2.64}, "band_gap_eV": {"HSE06": 2.219, "HSE06 with spin–orbit coupling": 1.953}, "HSE06_valleys_above_conduction_edge_eV": {"Γ": [0.0], "L": [0.4, 0.4, 0.45, 0.45], "Δ": [0.72, 0.72, 0.74], "X": [0.8, 0.8, 0.8]}, "r2SCAN_splitting_of_top_two_valence_bands_eV": 0.023, "structure_before_relaxing": {"cell_A": [[4.32, 0.0, 0.0], [0.0, 6.109, 0.0], [0.0, 0.0, 4.295]], "symbols": ["Zn", "Te", "Zn", "Te"], "positions_A": [[0.0, 0.0, 1.074], [0.0, 1.527, 3.221], [2.16, 3.054, 3.221], [2.16, 4.582, 1.074]]}, "structure_after_relaxing": {"cell_A": [[4.32, 0.0, 0.0], [0.0, 6.109, 0.0], [0.0, 0.0, 4.293]], "symbols": ["Zn", "Te", "Zn", "Te"], "positions_A": [[0.0, -0.002, 1.073], [-0.0, 1.529, 3.219], [2.16, 3.053, 3.219], [2.16, 4.583, 1.073]]}}, "superlattice_before_relaxing": {"cell_A": [[4.32, 0.0, 0.0], [0.0, 6.109, 0.0], [0.0, 0.0, 34.449]], "symbols": ["Ga", "Sb", "Ga", "Sb", "Ga", "Sb", "Ga", "Sb", "Ga", "Sb", "Ga", "Sb", "Ga", "Sb", "Ga", "Sb", "Zn", "Te", "Zn", "Te", "Zn", "Te", "Zn", "Te", "Zn", "Te", "Zn", "Te", "Zn", "Te", "Zn", "Te"], "positions_A": [[0.0, -0.0, 1.08], [0.0, 1.527, 3.24], [2.16, 3.054, 3.24], [2.16, 4.582, 1.08], [0.0, -0.0, 5.4], [0.0, 1.527, 7.56], [2.16, 3.054, 7.56], [2.16, 4.582, 5.4], [0.0, -0.0, 9.719], [0.0, 1.527, 11.879], [2.16, 3.054, 11.879], [2.16, 4.582, 9.719], [0.0, -0.0, 14.039], [0.0, 1.527, 16.199], [2.16, 3.054, 16.199], [2.16, 4.582, 14.039], [0.0, 6.107, 18.352], [0.0, 1.529, 20.498], [2.16, 3.053, 20.498], [2.16, 4.583, 18.352], [0.0, 6.107, 22.645], [0.0, 1.529, 24.791], [2.16, 3.053, 24.791], [2.16, 4.583, 22.645], [0.0, 6.107, 26.937], [0.0, 1.529, 29.083], [2.16, 3.053, 29.083], [2.16, 4.583, 26.937], [0.0, 6.107, 31.23], [0.0, 1.529, 33.376], [2.16, 3.053, 33.376], [2.16, 4.583, 31.23]]}, "superlattice_after_relaxing": {"cell_A": [[4.32, 0.0, 0.0], [0.0, 6.109, 0.0], [0.0, 0.0, 34.449]], "symbols": ["Ga", "Sb", "Ga", "Sb", "Ga", "Sb", "Ga", "Sb", "Ga", "Sb", "Ga", "Sb", "Ga", "Sb", "Ga", "Sb", "Zn", "Te", "Zn", "Te", "Zn", "Te", "Zn", "Te", "Zn", "Te", "Zn", "Te", "Zn", "Te", "Zn", "Te"], "positions_A": [[-0.0, -0.011, 1.148], [-0.0, 1.602, 3.24], [2.16, 3.13, 3.243], [2.16, 4.594, 1.049], [-0.0, 0.059, 5.395], [-0.0, 1.587, 7.554], [2.16, 3.113, 7.567], [2.16, 4.642, 5.409], [-0.0, 0.059, 9.712], [0.0, 1.588, 11.87], [2.16, 3.114, 11.885], [2.16, 4.641, 9.725], [-0.0, 0.076, 14.035], [0.0, 1.54, 16.229], [2.16, 3.044, 16.13], [2.16, 4.656, 14.039], [0.0, 6.103, 18.317], [-0.0, 1.465, 20.513], [2.16, 2.982, 20.503], [2.16, 4.544, 18.366], [0.0, 6.052, 22.657], [0.0, 1.478, 24.8], [2.16, 2.999, 24.783], [2.16, 4.531, 22.638], [0.0, 6.054, 26.946], [-0.0, 1.477, 29.09], [2.16, 2.998, 29.073], [2.16, 4.532, 26.929], [0.0, 6.037, 31.223], [-0.0, 1.49, 33.361], [2.16, 3.048, 33.411], [2.16, 4.52, 31.215]]}, "run_times": ["r²SCAN+rVV10 relaxation of a strained layer in VASP, 2 runs (4 atoms): 107 to 118 s each on 16 vCPUs (AMD EPYC).", "r²SCAN and HSE06 levels of a strained layer in VASP, 2 runs (4 atoms): 111 to 167 s each on 16 vCPUs (AMD EPYC, Intel Xeon).", "r²SCAN levels of a strained layer, without and with spin–orbit coupling, in VASP, 2 runs (4 atoms): 85 to 142 s each on 16 vCPUs (AMD EPYC, Intel Xeon).", "r²SCAN relaxation of the superlattice in VASP (32 atoms): 1,125 s on 16 vCPUs (AMD EPYC)."]}